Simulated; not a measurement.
{"material": "amorphous SiO₂/largely crystalline HfO₂ with an oxide layer of Ti", "family": "dipole layers between amorphous silica and largely crystalline hafnia", "design": {"dopant": "Ti", "codopant": null, "share": 50}, "added_cations_1e14_per_cm2": {"Ti": 7.26}, "method": "Learned potentials made this structure. NEP89 quenched the two films, and PET-MAD relaxed them, and then, with every mass set to 25 u, melted the middle of the stack at 5000 K, held it at 3200 K for 4.5 ps, cooled it to 1400 K in 9 ps and then to 100 K, and relaxed it. r²SCAN at 500 eV (PAW, Γ point, dipole correction) then relaxed it for up to 12 steps, towards 0.12 eV/Å. Atoms tagged 0 stayed where the potentials put them, and those tagged 2 moved as one body. The undoped stacks' and crystalline oxides' values were calculated beforehand in the DFT code, with the same PAW files. A threshold shift is the vacuum step of a blank, which is the same stack with a layer of HfO₂, less this stack's.", "check_against_measurements": "This method missed its check: for six elements, differences between mean shifts were 0.32 V off, where 0.25 was allowed and predicting no change gives 0.44. That supports a large change's direction, and not its size. The other quantities are unchecked. Measured with Ti alone, in other stacks: about +0.25 V for 1 nm of its oxide (Maeng et al., Applied Physics Letters 96, 082905, 2010).", "limits": "There is no silicon channel, gate metal or fixed charge, and the layer was put at the interface by hand. The potentials have no explicit long-range electrostatics. PET-MAD's energies favour large dipoles more than r²SCAN's do, so it probably exaggerates differences between layers. The slab's free faces can set its gap. The melt's height is fixed by an assumed volume for each oxide, which the added thickness mostly repeats.", "note": "This is one small glass. Its step scatters from glass to glass by 0.6 to 1.2 V, depending on the layer, so only the mean of many is a prediction. A state's shares are as the DFT code divides it among the atoms, and another division would give other shares.", "zero_of_the_shifts": "The blank only adds HfO₂ to HfO₂, which should shift nothing, yet its vacuum step lies 0.26 ± 0.05 V from that of the stack with no layer, for an unknown cause. So the zero of these shifts is unsure by about that much, and those from the blank were mostly more negative than the measured ones. This layer's mean shift is negative from the blank and positive from the stack with no layer, so the calculation doesn't show which way it moves a threshold.", "threshold_shift_of_all_cells_V": {"mean": -0.029, "standard_error": 0.062, "cells": 127, "mean_from_the_stack_with_no_layer": 0.234}, "r2SCAN": {"vacuum_step_hafnia_less_silica_eV": -1.224, "slab_gap_eV": 2.763, "highest_filled_state_shares": {"O": 0.96, "Si": 0.0, "Hf": 0.04, "Ti": 0.0}, "lowest_empty_state_shares": {"O": 0.21, "Si": 0.0, "Hf": 0.03, "Ti": 0.75}, "threshold_shift_V": 0.256, "largest_force_left_eV_per_angstrom": 0.151, "dopants": {"Ti": {"effective_coordination_number": 4.29, "oxygen_bond_angstrom": 1.848, "share_of_its_oxygens_on_Si": 0.26, "share_of_its_oxygens_on_Hf": 0.74}}, "Si_O_Si_bridges": 42, "oxygens_on_one_Si": 12, "O_O_bonds": 0}, "structure_from_the_learned_potentials": {"cell_angstrom": [10.5, 10.5, 29.0], "elements": "O O O Si O O Si O O Si Si Si O O Si Si O Si O Si O Si Si Si O O Si O Si O O O Si Si O O Si O O Si O O Si O O O O O O O O O O Si O Si Si O O Si O O O O O O O O Si O O O O Hf Hf O O O O O O O O Hf Hf O O Hf O O O Hf O O O O Hf Hf O O O O Hf O Hf O O O Hf O Hf Hf O O O O O Hf Hf Hf O O O Hf Hf O O Hf O Hf O O O Hf O Hf O O O O Hf O Hf O O Ti O O O Ti O Ti O O O Ti Ti Ti O O O O O O Ti O Ti O", "tags": "011011110011110001000010000011011101011110111101000011001110011110001010212112212221211212111111112222111222212212111221122122111222221121122211111111111111111111111111", "positions_angstrom": [[9.99, 1.163, 5.374], [4.876, 1.183, 12.608], [6.078, 5.942, 15.195], [6.334, 0.602, 7.164], [0.068, 8.572, 9.247], [7.572, 5.003, 12.987], [7.058, 3.832, 11.986], [2.591, 9.038, 9.428], [8.33, 4.993, 7.866], [7.31, 4.896, 9.131], [10.364, 1.749, 9.275], [4.142, 8.738, 9.801], [0.198, 8.707, 13.954], [10.309, 3.17, 10.106], [10.016, 8.405, 7.755], [2.273, 7.023, 6.984], [2.165, 5.665, 6.086], [8.366, 7.185, 10.484], [5.89, 4.426, 8.45], [10.462, 2.546, 6.163], [2.137, 4.033, 8.155], [7.879, 7.685, 5.941], [4.051, 3.7, 11.253], [8.198, 4.75, 6.25], [9.816, 9.944, 7.254], [5.176, 10.099, 6.612], [4.969, 8.501, 6.834], [7.59, 0.715, 6.145], [4.006, 0.875, 11.218], [7.09, 6.358, 9.866], [8.616, 7.689, 7.378], [4.059, 2.293, 10.442], [10.392, 4.704, 10.699], [1.153, 9.571, 9.952], [2.608, 6.528, 8.509], [7.604, 3.906, 10.428], [9.007, 10.452, 5.929], [10.393, 4.546, 12.321], [3.83, 4.846, 10.147], [7.913, 10.245, 9.787], [2.739, 7.601, 18.041], [3.49, 7.952, 6.389], [4.418, 0.217, 13.846], [8.668, 7.678, 12.005], [9.063, 0.88, 9.708], [4.772, 9.299, 13.198], [8.546, 9.016, 5.177], [9.466, 5.96, 10.222], [6.987, 0.029, 8.529], [0.841, 7.789, 7.033], [8.214, 6.169, 5.407], [1.482, 3.083, 5.802], [0.598, 0.392, 15.549], [6.915, 6.222, 13.813], [6.249, 7.796, 6.096], [5.566, 3.624, 7.051], [2.51, 5.141, 9.285], [8.18, 8.649, 9.77], [1.048, 0.662, 9.526], [2.477, 4.132, 6.57], [10.492, 2.224, 7.746], [7.588, 2.475, 12.695], [4.664, 10.22, 10.283], [4.151, 7.786, 11.168], [5.452, 3.968, 11.987], [5.664, 2.043, 7.364], [4.088, 3.887, 6.423], [4.992, 8.235, 8.423], [4.581, 7.766, 12.773], [6.736, 4.058, 6.003], [1.358, 5.241, 10.369], [9.41, 3.754, 5.82], [3.565, 0.304, 21.809], [0.771, 0.274, 19.708], [2.153, 5.561, 22.294], [6.021, 7.031, 12.749], [7.267, 9.164, 20.147], [8.774, 2.062, 23.774], [8.775, 9.058, 23.775], [7.024, 0.214, 17.981], [1.038, 0.311, 22.009], [6.289, 3.812, 22.009], [0.716, 9.062, 23.821], [8.644, 9.279, 18.568], [10.069, 0.31, 23.401], [6.844, 5.501, 20.201], [2.131, 5.602, 20.198], [2.154, 9.061, 22.294], [8.952, 3.668, 18.789], [8.774, 5.562, 23.776], [9.449, 0.289, 13.087], [1.344, 7.3, 19.404], [0.623, 2.078, 13.566], [1.742, 0.134, 17.995], [2.928, 2.159, 16.257], [2.834, 0.155, 14.305], [6.363, 3.759, 19.326], [8.368, 2.058, 17.648], [8.817, 7.305, 21.817], [3.524, 9.058, 23.767], [8.817, 0.306, 21.818], [0.715, 2.062, 23.822], [7.476, 6.934, 16.575], [7.951, 7.364, 18.549], [1.074, 10.434, 13.081], [6.29, 0.313, 22.009], [3.564, 3.808, 21.811], [1.036, 3.811, 22.006], [4.817, 7.311, 23.396], [0.033, 6.21, 18.473], [7.405, 9.062, 22.302], [2.152, 2.062, 22.294], [5.675, 6.556, 17.775], [5.963, 2.061, 23.822], [8.14, 7.12, 14.497], [6.863, 1.988, 20.125], [4.887, 8.816, 19.438], [4.816, 0.31, 23.394], [10.069, 3.81, 23.4], [2.611, 3.771, 19.624], [10.363, 8.854, 19.446], [1.039, 7.31, 22.008], [6.29, 7.312, 22.011], [6.796, 10.124, 15.908], [4.817, 3.81, 23.395], [5.964, 5.56, 23.823], [6.72, 3.087, 17.542], [5.843, 0.232, 19.744], [5.905, 8.371, 16.038], [7.404, 2.062, 22.301], [3.522, 2.059, 23.764], [3.524, 5.562, 23.766], [0.717, 5.56, 23.821], [10.069, 7.31, 23.4], [1.81, 2.008, 20.17], [4.33, 7.029, 16.052], [3.566, 7.306, 21.809], [1.397, 4.399, 14.891], [2.18, 9.216, 20.121], [8.814, 3.809, 21.818], [7.404, 5.562, 22.303], [5.964, 9.063, 23.822], [6.249, 7.285, 19.559], [9.978, 2.856, 16.484], [4.437, 3.779, 19.097], [2.405, 0.44, 16.225], [3.777, 7.161, 14.079], [2.549, 0.544, 11.789], [7.419, 9.719, 13.997], [3.372, 9.464, 18.5], [7.228, 0.018, 11.233], [9.964, 4.676, 17.696], [5.308, 0.654, 15.103], [3.55, 9.513, 16.621], [0.752, 9.338, 11.486], [7.682, 0.666, 12.801], [9.012, 8.558, 13.55], [2.44, 3.929, 16.311], [8.44, 8.866, 16.597], [1.508, 4.018, 17.918], [3.642, 5.191, 16.377], [8.282, 1.165, 15.71], [2.854, 3.711, 12.368], [9.529, 0.719, 18.766], [1.261, 3.767, 13.21], [4.206, 0.637, 18.832], [9.972, 1.677, 15.098], [8.746, 5.402, 16.623]]}, "structure_after_r2SCAN": {"cell_angstrom": [10.5, 10.5, 29.0], "elements": "O O O Si O O Si O O Si Si Si O O Si Si O Si O Si O Si Si Si O O Si O Si O O O Si Si O O Si O O Si O O Si O O O O O O O O O O Si O Si Si O O Si O O O O O O O O Si O O O O Hf Hf O O O O O O O O Hf Hf O O Hf O O O Hf O O O O Hf Hf O O O O Hf O Hf O O O Hf O Hf Hf O O O O O Hf Hf Hf O O O Hf Hf O O Hf O Hf O O O Hf O Hf O O O O Hf O Hf O O Ti O O O Ti O Ti O O O Ti Ti Ti O O O O O O Ti O Ti O", "tags": "011011110011110001000010000011011101011110111101000011001110011110001010212112212221211212111111112222111222212212111221122122111222221121122211111111111111111111111111", "positions_angstrom": [[9.99, 1.163, 5.374], [4.935, 1.16, 12.545], [6.246, 5.737, 15.122], [6.334, 0.602, 7.164], [0.094, 8.57, 9.24], [7.716, 4.845, 12.876], [7.112, 3.715, 11.893], [2.629, 9.013, 9.476], [8.33, 4.993, 7.866], [7.31, 4.896, 9.131], [10.4, 1.724, 9.265], [4.189, 8.726, 9.811], [0.365, 8.647, 13.901], [10.365, 3.118, 10.133], [10.016, 8.405, 7.755], [2.273, 7.023, 6.984], [2.165, 5.665, 6.086], [8.43, 7.137, 10.445], [5.89, 4.426, 8.45], [10.462, 2.546, 6.163], [2.137, 4.033, 8.155], [7.879, 7.685, 5.941], [4.119, 3.699, 11.195], [8.198, 4.75, 6.25], [9.816, 9.944, 7.254], [5.176, 10.099, 6.612], [4.969, 8.501, 6.834], [7.59, 0.715, 6.145], [4.083, 0.866, 11.164], [7.115, 6.331, 9.89], [8.616, 7.689, 7.378], [4.102, 2.287, 10.395], [10.445, 4.651, 10.722], [1.182, 9.567, 9.948], [2.608, 6.528, 8.509], [7.641, 3.822, 10.344], [9.007, 10.452, 5.929], [10.466, 4.479, 12.345], [3.87, 4.848, 10.102], [7.957, 10.203, 9.754], [3.118, 7.376, 17.859], [3.49, 7.952, 6.389], [4.708, 0.097, 13.746], [8.785, 7.595, 11.951], [9.1, 0.843, 9.662], [5.196, 9.23, 13.077], [8.546, 9.016, 5.177], [9.502, 5.881, 10.195], [6.987, 0.029, 8.529], [0.841, 7.789, 7.033], [8.214, 6.169, 5.407], [1.482, 3.083, 5.802], [0.903, 0.239, 15.43], [7.036, 6.015, 13.736], [6.249, 7.796, 6.096], [5.566, 3.624, 7.051], [2.526, 5.138, 9.279], [8.208, 8.6, 9.728], [1.093, 0.646, 9.487], [2.477, 4.132, 6.57], [10.492, 2.224, 7.746], [7.569, 2.347, 12.609], [4.75, 10.206, 10.244], [4.253, 7.767, 11.165], [5.524, 3.945, 11.918], [5.664, 2.043, 7.364], [4.088, 3.887, 6.423], [4.992, 8.235, 8.423], [4.784, 7.71, 12.739], [6.736, 4.058, 6.003], [1.402, 5.217, 10.394], [9.41, 3.754, 5.82], [3.889, -0.003, 21.678], [1.063, -0.025, 19.597], [2.477, 5.254, 22.163], [6.164, 6.864, 12.688], [7.597, 8.872, 20.03], [9.097, 1.755, 23.642], [9.099, 8.751, 23.644], [7.345, -0.063, 17.897], [1.362, 0.004, 21.878], [6.613, 3.505, 21.878], [1.04, 8.755, 23.69], [8.958, 8.978, 18.42], [10.393, 0.003, 23.27], [7.094, 5.203, 20.068], [2.382, 5.328, 20.052], [2.478, 8.754, 22.163], [9.544, 3.451, 18.662], [9.098, 5.255, 23.645], [9.732, 0.614, 13.137], [1.689, 7.026, 19.19], [1.047, 2.073, 13.624], [2.07, -0.08, 17.889], [3.252, 1.96, 16.075], [3.133, -0.083, 14.208], [6.5, 3.462, 19.316], [8.761, 1.888, 17.617], [9.141, 6.998, 21.685], [3.848, 8.751, 23.636], [9.141, -0.001, 21.687], [1.039, 1.755, 23.691], [7.672, 6.656, 16.479], [8.225, 7.078, 18.434], [1.284, 10.373, 13.062], [6.614, 0.006, 21.877], [3.888, 3.501, 21.68], [1.36, 3.504, 21.875], [5.141, 7.004, 23.265], [0.475, 6.057, 18.061], [7.729, 8.755, 22.17], [2.476, 1.755, 22.162], [5.896, 6.38, 17.689], [6.287, 1.754, 23.691], [8.335, 6.812, 14.422], [7.189, 1.703, 20.026], [5.19, 8.582, 19.361], [5.14, 0.003, 23.263], [10.393, 3.503, 23.269], [2.8, 3.477, 19.482], [10.692, 8.554, 19.271], [1.362, 7.003, 21.877], [6.614, 7.005, 21.88], [7.11, 9.922, 15.838], [5.141, 3.503, 23.264], [6.288, 5.253, 23.692], [7.108, 2.919, 17.58], [6.194, -0.063, 19.635], [6.176, 8.191, 15.936], [7.728, 1.755, 22.17], [3.846, 1.752, 23.633], [3.848, 5.255, 23.634], [1.041, 5.253, 23.689], [10.393, 7.003, 23.269], [2.089, 1.696, 20.051], [4.493, 6.997, 16.054], [3.89, 6.999, 21.678], [1.59, 4.418, 14.928], [2.504, 8.933, 19.974], [9.138, 3.502, 21.687], [7.728, 5.254, 22.172], [6.287, 8.756, 23.691], [6.538, 7.015, 19.456], [10.257, 2.717, 16.313], [4.612, 3.468, 18.928], [2.704, 0.264, 16.112], [3.958, 7.204, 14.063], [2.633, 0.478, 11.698], [7.864, 9.545, 13.951], [3.706, 9.288, 18.405], [7.404, -0.075, 11.267], [10.311, 4.474, 17.425], [5.694, 0.505, 14.946], [3.868, 9.315, 16.51], [0.735, 9.363, 11.474], [7.949, 0.596, 12.798], [9.204, 8.24, 13.577], [2.783, 3.772, 16.159], [8.719, 8.585, 16.466], [1.844, 3.751, 17.749], [3.904, 5.083, 16.255], [8.572, 0.978, 15.709], [2.973, 3.749, 12.35], [9.843, 0.438, 18.649], [1.41, 3.802, 13.232], [4.571, 0.409, 18.695], [10.23, 1.499, 14.971], [8.928, 5.125, 16.511]]}, "run_times": ["melt and quench of 2 cells with the learned potential PET-MAD, 64 runs (168 atoms): 2,288 to 5,323 s each on 4 vCPUs (AMD EPYC, Intel Xeon).", "r²SCAN relaxation, 128 runs (168 atoms): 71 to 881 s each on 16 vCPUs (AMD EPYC, Intel Xeon).", "HSE06 single point, 4 runs (168 atoms): 429 to 846 s each on 16 vCPUs (AMD EPYC, Intel Xeon)."]}